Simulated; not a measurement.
{"formula": "Ge4SeS3", "space_group": "P-1", "property": "a dopant's or impurity's charge states, levels and formation energy", "of": {"defect": "Er on Ge's site", "site": ["Ge", "2i", 0.3783, 0.2491, 0.8775]}, "series": ["Guests on Ge's site in Ge4SeS3 (P-1)", "Er on Ge's site in different crystals"], "results": {"r²SCAN+rVV10": {"method": {"name": "r²SCAN+rVV10 supercell at one k-point, searched from several starting structures in PBEsol, corrected for its size, and set against HSE06's band edges, with the energies of the states that are stable or nearly so from a larger supercell of 144 atoms at four k-points, with the 4f electrons of Er held in the core, as many as Er³⁺ has", "program": "VASP 6.6.1 for the supercells and the alignment of the band edges, and our DFT code for the host's permittivities, gap in HSE06 and competing phases, with our own scripts for the search, the relaxations and the size correction", "known_error": "As it's run here, 16 levels of single donors were 0.12 eV from measured ones on average, or 39% of their mean depth. It gave no value for 4 more, which may be the harder ones. The tests of the method as it's run here weren't blind: the calculation, and our rules for which values count, were refined after results on those cases had been seen, though nothing was fitted to them. With earlier builds and no larger supercell, a blind test missed our pass mark on 20 donors, whose depths were 0.15 eV from measured ones on average (75% of the mean depth). Any level at which the 4f shell of Er gains or loses an electron is missing, and so is any charge that needs one. Formation energies were checked only for 8 interstitial 3d metals in Si, and were 0.43 eV (16%) from measured ones on average, and mostly too low.", "formation_energies": "They are VASP's, all raised by 0.05 eV, which is our DFT code's difference from it on single points at a charge of +1, each with its own elements. That is because VASP's PAW files here are lighter."}, "values": {"host_band_gap_in_HSE06_eV": 1.62, "stable_charges": [1, 0], "further_charges_may_be_stable": true, "transition_levels": [{"charges": "+1/0", "rests_on": "a hydrogen-like model with r²SCAN's band mass", "above_valence_band_eV": 1.59, "below_conduction_band_eV": 0.03, "kind": "shallow donor"}], "formation_energy_with_fermi_level_at_valence_band_top_eV": {"+1": 0.45, "0": 2.04}, "formation_energy_with_fermi_level_in_mid_gap_eV": 1.26, "growth_for_these_energies": {"favours_the_defect": "most", "chemical_potentials_from_elements_at_0_K_eV": {"Er": -5.03, "Ge": 0.0}, "in_equilibrium_with": ["the phases into which the crystal would decompose, in its place", "elemental Ge", "solid GeS₂ from the Materials Project", "solid Er₂S₃ from the Materials Project"]}}, "bader_charges": {"method": "Bader's partition of r²SCAN+rVV10's density in our DFT code, on VASP's structures and spins, in units of e. They are usually much smaller than formal charges.", "by_the_cell's_charge": {"+1": {"guest": 1.94, "atom_that_it_replaces": 0.86, "nearest_neighbours": [{"element": "Ge", "count": 2, "mean_charge": 0.73, "in_the_perfect_crystal": 0.83}, {"element": "S", "count": 6, "mean_charge": -0.95, "in_the_perfect_crystal": -0.86}]}}}, "second_code": {"method": "Our DFT code repeated the stable states in r²SCAN+rVV10 as single points on VASP's structures and spins, with its own PAW files and its own energies of the elements. It then searched each for a lower electronic state, with the spin free and the atoms held. The structures, the band edges, any change in a larger supercell and any hydrogen-like estimate are taken from the first calculation, so those aren't checked.", "formation_energy_from_the_elements_in_mid_gap": {"VASP_eV": -3.82, "dft_eV": -3.77, "difference_as_percent": 1.4}, "search_by_charge": {"+1": "It found no state more than 0.05 eV lower."}}}, "HSE06": {"method": {"name": "HSE06 supercell at one k-point, with the atoms relaxed from where r²SCAN+rVV10 left them after a search in PBEsol, and corrected for its size, with r²SCAN+rVV10's changes of energy in a larger supercell of 144 atoms at four k-points, with the 4f electrons of Er held in the core, as many as Er³⁺ has", "program": "Our DFT code, after the semilocal runs in VASP 6.6.1, with our own scripts for the search, the relaxations and the size correction", "known_error": "As it's run here, 19 levels of single donors were 0.10 eV from measured ones on average, or 32% of their mean depth. It gave no value for 1 more, which may be the harder ones. The tests of the method as it's run here weren't blind: the calculation, and our rules for which values count, were refined after results on those cases had been seen, though nothing was fitted to them. With an earlier build of VASP, no larger supercell and the atoms held, a blind test missed our pass mark on 20 donors, whose depths were 0.13 eV from measured ones on average (59% of the mean depth). Any level at which the 4f shell of Er gains or loses an electron is missing, and so is any charge that needs one."}, "values": {"host_band_gap_eV": 1.64, "stable_charges": [1, 0], "further_charges_may_be_stable": true, "transition_levels": [{"charges": "+1/0", "rests_on": "a hydrogen-like model with r²SCAN's band mass", "above_valence_band_eV": 1.61, "below_conduction_band_eV": 0.03, "kind": "shallow donor"}]}}, "DD-RSH-CAM": {"method": {"name": "DD-RSH-CAM supercell at one k-point, with the atoms relaxed from where r²SCAN+rVV10 left them after a search in PBEsol, and corrected for its size, with r²SCAN+rVV10's changes of energy in a larger supercell of 144 atoms at four k-points, with the 4f electrons of Er held in the core, as many as Er³⁺ has", "program": "Our DFT code, after the semilocal runs in VASP 6.6.1, with our own scripts for the search, the relaxations and the size correction", "known_error": "As it's run here, 20 levels of single donors were 0.15 eV from measured ones on average, or 50% of their mean depth, and mostly too deep. The tests of the method as it's run here weren't blind: the calculation, and our rules for which values count, were refined after results on those cases had been seen, though nothing was fitted to them. With an earlier build of VASP, no larger supercell and the atoms held, a blind test missed our pass mark on 17 donors, whose depths were 0.19 eV from measured ones on average (79% of the mean depth). Any level at which the 4f shell of Er gains or loses an electron is missing, and so is any charge that needs one."}, "values": {"host_band_gap_eV": 1.57, "stable_charges": [1, 0], "further_charges_may_be_stable": true, "transition_levels": [{"charges": "+1/0", "rests_on": "a hydrogen-like model with r²SCAN's band mass", "above_valence_band_eV": 1.54, "below_conduction_band_eV": 0.03, "kind": "shallow donor"}]}}}, "agreement": "The functionals r²SCAN+rVV10, HSE06 and DD-RSH-CAM agree that this defect can turn positive (a donor level), and that it is stable at a charge of +1 and 0. A level counts here however deep it is, and needn't dope the crystal. Further charges may be stable in each. The one level that can be compared is (+1/0): r²SCAN+rVV10, HSE06 and DD-RSH-CAM make it shallow by the same hydrogen-like model, and differ by under 1% of the gap. These results aren't independent: the hybrids start from r²SCAN+rVV10's structures and spins, or from each other's, and try no other charge, and r²SCAN+rVV10 takes HSE06's band edges.", "formation_energy_from_the_elements_in_mid_gap": {"about": "The guest comes from its element at 0 K, and any atom that it replaces returns to its own, so no compound limits their chemical potentials. The Fermi level is in the middle of HSE06's gap, and each method has its own lowest charge there. The elements have r²SCAN's structures and magnetic orders in each method, but for weak moments and moves worth under 0.05 eV, and any change that r²SCAN found in a larger supercell is added in each. Unless it's noted otherwise, the r²SCAN and rev-vdW-DF2 values are VASP's, shifted by our DFT code's difference from it on single points in r²SCAN. The HSE06 value comes from the same code and supercells as its levels, with no dispersion forces. The rev-vdW-DF2 value comes from single points in VASP on r²SCAN's structures and spins, at each charge within 0.5 eV of the lowest in r²SCAN. HSE06's and rev-vdW-DF2's formation energies haven't been checked against measurements. The 4f electrons of Er are held in the core, in the metal too, which may move all these values alike by some tenths of an eV.", "r²SCAN+rVV10": {"program": "VASP, shifted towards our DFT code", "charge": 1, "energy_eV": -3.77}, "HSE06": {"program": "our DFT code", "charge": 1, "energy_eV": -3.73, "by_charge_with_fermi_level_at_valence_band_top_eV": {"+1": -4.55}}, "rev-vdW-DF2": {"program": "VASP, shifted towards our DFT code", "charge": 1, "energy_eV": -3.12}, "agreement": {"on_the_sign": "they agree", "spread_eV": 0.65, "spread_as_percent_of_the_mean_size": 18}}, "explaining_quantities": {"about": "These are for the first supercell, and the charges that came out stable, except those whose energy is only an estimate. Each functional relaxes from the last one's structure, and stops once it's predicted to gain under 8 meV more (16 in r²SCAN, after its first step), so distances may be a few hundredths of an Å off its own minimum, or still the last one's. One k-point can split bonds that should be equal, by as much as 6% for a soft centre in a narrow gap, and so a splitting of that size doesn't show a real distortion. A guest's move off its site may be false too. Orbitals are Kohn–Sham ones at the supercell's one k-point, which misses the band edges, and count from that functional's own valence-band top with no correction for the cell's charge, so they aren't transition levels. The nearest atoms needn't all be bonded.", "host_band_edges_on_r²SCAN+rVV10's_structure_with_the_mean_potentials_aligned": {"r²SCAN+rVV10": {"valence_band_top_eV": 0.0, "conduction_band_bottom_eV": 1.24}, "HSE06": {"valence_band_top_eV": -0.19, "conduction_band_bottom_eV": 1.43}}, "host_static_permittivity_in_r²SCAN_principal_values": [16.8, 17.2, 20.9], "r²SCAN+rVV10": {"moments_and_shares": "within VASP's atomic spheres", "nearest_atoms_of_the_replaced_atom_Å": {"S": [2.44, 2.44, 2.45]}, "by_charge": {"+1": {"nearest_atoms_Å": {"S": [2.71, 2.72, 2.72, 2.98, 2.99, 3.14], "Ge": [3.11, 3.12]}, "guest_off_its_site_Å": 0.45, "largest_move_of_a_host_atom_Å": 0.22, "the_cell's_moment_μB": 0, "highest_filled_orbital": {"eV": -0.26, "percent_on_the_guest": 0}, "lowest_empty_orbital": {"eV": 1.28, "percent_on_the_guest": 7}}}}, "HSE06": {"moments_and_shares": "Hirshfeld's and Voronoi's, in our DFT code", "nearest_atoms_of_the_replaced_atom_Å": {"S": [2.43, 2.44, 2.44]}, "by_charge": {"+1": {"nearest_atoms_Å": {"S": [2.7, 2.72, 2.73, 3.0, 3.01, 3.13], "Ge": [3.13, 3.14]}, "guest_off_its_site_Å": 0.44, "largest_move_of_a_host_atom_Å": 0.21, "the_cell's_moment_μB": 0, "highest_filled_orbital": {"eV": -0.27, "percent_on_the_guest": 0}, "lowest_empty_orbital": {"eV": 1.67, "percent_on_the_guest": 3}}}}, "DD-RSH-CAM": {"moments_and_shares": "Hirshfeld's and Voronoi's, in our DFT code", "nearest_atoms_of_the_replaced_atom_Å": {"S": [2.44, 2.44, 2.45]}, "by_charge": {"+1": {"nearest_atoms_Å": {"S": [2.71, 2.73, 2.74, 3.0, 3.01, 3.13], "Ge": [3.14, 3.14]}, "guest_off_its_site_Å": 0.44, "largest_move_of_a_host_atom_Å": 0.21, "the_cell's_moment_μB": 0, "highest_filled_orbital": {"eV": -0.26, "percent_on_the_guest": 0}, "lowest_empty_orbital": {"eV": 1.62, "percent_on_the_guest": 3}}}}}, "structure": {"host": {"relaxed_in": "r²SCAN+rVV10", "relaxed_by": "our DFT code", "cell": {"a": 5.773, "b": 5.773, "c": 11.269, "alpha": 101.96, "beta": 101.63, "gamma": 101.46}, "sites": [["Ge", "2i", 0.1141, 0.2519, 0.1172], ["Ge", "2i", 0.2436, 0.6238, 0.6297], ["Ge", "2i", 0.2426, 0.8629, 0.371], ["Ge", "2i", 0.3783, 0.2491, 0.8775], ["Se", "2i", 0.299, 0.2985, 0.3499], ["S", "2i", 0.1939, 0.2135, 0.657], ["S", "2i", 0.2077, 0.6946, 0.1495], ["S", "2i", 0.2966, 0.8087, 0.8512]], "starting_structure": "an ordered model of a disordered alloy, made by putting other elements into a structure from the Materials Project or the Crystallography Open Database and relaxing it with the learned potential PET-OMat"}, "defect_in_r²SCAN+rVV10": {"supercell_vectors_Å": [[2.353, -11.303, 0.0], [-11.546, -0.059, -0.001], [-3.515, 2.827, -10.665]], "the_16_nearest_atoms_from_the_guest_by_charge_Å": {"+1": [["S", -0.16, 0.14, -2.7], ["S", 0.31, -2.66, -0.5], ["S", 2.66, 0.31, -0.5], ["S", -2.91, 0.14, -0.64], ["S", -0.68, 2.85, -0.61], ["Ge", -1.83, -0.87, 2.35], ["Ge", 0.48, 1.94, 2.4], ["S", 1.52, -1.25, 2.44], ["S", -1.9, 1.54, 2.68], ["Ge", -2.03, -3.13, -0.25], ["Ge", 2.66, 2.71, -0.26], ["Ge", -0.3, 2.52, -3.04], ["Ge", -2.52, -0.21, -3.05], ["Ge", -3.08, 2.56, -0.3], ["Ge", 3.15, -0.09, -2.85], ["Ge", 0.77, -3.07, -2.85]]}}}, "notes": {"on all the methods": ["Charges from +1 to −1 were calculated, in a supercell of 64 atoms whose images lie 11.5 Å apart. There, at one mean-value k-point, away from Γ, VASP relaxed 37 defect structures with PBEsol, and then, with r²SCAN+rVV10, the best at each charge that the defect held. A relaxation stops, often at its first step in the second functional, once it is predicted to gain under 4 meV more in the first or 8 meV in the second (16 after its first step), and that gain is counted. One that runs out of steps may have up to 50 meV left. The size correction (after Kumagai and Oba) uses a static permittivity of 17 to 21 by axis. Of the structures in PBEsol, 4 began from random distortions on the reported site, at a charge of +1. Where PBEsol left other forms near the best there, the lowest few were relaxed in r²SCAN+rVV10 too. That stage found no clearly lower state that is counted. Each of three sites of Ge had its own search through the charges. The numbers here are for the site Ge4, on which the defect costs least in r²SCAN+rVV10, to within 0.05 eV, at a charge of +1. Of the four sites that Ge has, only three were calculated.", "The 4f electrons of Er are held in the core, so any band edge, level or trapping that they would bring is left out. At a charge of −1 the extra electrons spread widely from each of the search's usual starting structures that settled in PBEsol, whose conduction band lies too low. So four distorted starting structures were relaxed again at a k-point where that band lies 0.52 eV higher. None gave a settled structure with those electrons localised in the gap. A DX centre isn't ruled out.", "The levels on the other sites are only for information, and are from r²SCAN+rVV10's energies in the first supercell, counted from HSE06's valence-band top. On Ge1 it costs 0.04 eV more in mid-gap, and has (+1/0) shallow, about 0.031 eV from the conduction-band bottom by a hydrogen-like model. On Ge3 it costs 0.19 eV more in mid-gap, and has (+1/0) shallow, about 0.031 eV from the conduction-band bottom by a hydrogen-like model.", "Only the nearest neighbours are listed, so longer bonds may be left out.", "An element's sites are numbered in the order in which the structure lists them.", "Every value leaves out spin–orbit coupling, which in r²SCAN+rVV10 hardly changes the host's gap.", "The host was relaxed with its symmetry kept. On a coarser k-mesh that both codes took, VASP's gap with the supercell's PAW files differs from our DFT code's in HSE06 by +0.005 eV (+0.3%), and in DD-RSH-CAM by +0.045 eV (+2.9%). The conduction-band bottom is set by our DFT code's gap, so depths below it from VASP's cells would change by as much against VASP's own.", "DD-RSH-CAM's share of exact exchange comes from the electronic permittivity in r²SCAN, and wasn't made self-consistent. Fitted to the screening in the random-phase approximation on r²SCAN's bands, its inverse range is 1.26 Å⁻¹.", "The search can still miss a lower structure. In 91 settled defects of a random sample, twelve further random starting structures at each charge that they held lowered the least energy at some Fermi level by over 0.1 eV in 11, in r²SCAN's first supercell. The median of those falls was 0.4 eV (17% of the gap), and the largest 1.9 eV. Counting unstable charges too, 27 of 424 states fell by over 0.1 eV. This record's values include no such further random structures.", "To scale any error here, 0.1 eV is 6.2% of this crystal's gap in HSE06. The tests and other runs of ours that the methods' notes cite mostly used earlier builds of the programs."], "on r²SCAN+rVV10": ["Aligned by the mean electrostatic potential, HSE06's valence-band top lies 0.19 eV below r²SCAN+rVV10's, and its conduction-band bottom 0.19 eV above r²SCAN+rVV10's, whose gap is 1.24 eV with the supercell's settings. Unless it is said below, a deep level stays put while those edges move, so its depth changes by that edge's shift.", "With r²SCAN+rVV10, VASP also relaxed the states that are stable or nearly so in a larger supercell, of 144 atoms whose images lie 15.3 Å apart, and corrected them likewise. That changed their energies by +0.02 eV at +1. In that cell they and the perfect crystal were last relaxed with four k-points in place of one, which by itself changed their energies by up to 0.03 eV. The results include those changes, while the structures are the first cell's. Any other charge takes the change of the nearest one that was repeated. Counting from the valence-band top, the first cell alone gave (+1/0) shallow, about 0.031 eV from the conduction-band bottom by a hydrogen-like model.", "The level (+1/0) is shallow: no deeper state of its electron was found by a search that began in PBEsol, and a hydrogen-like model with a calculated band mass of 0.75 free-electron masses binds it by roughly 0.031 eV.", "At a charge of +1, it has 6 S at 2.71 to 3.14 Å and 2 Ge at 3.11 Å, where Ge had 3 S at 2.44 Å, and lies 0.5 Å off the site.", "These energies put the crystal 27 meV per atom above its competing phases of other formulas, which is within the functional's error, so it is taken as level with them, which narrows the chemical potentials' range or fixes them.", "The chemical potentials rest on energies at 0 K in r²SCAN+rVV10, by our DFT code, of the elements, the host and any competing phases, each relaxed within its symmetry and searched for lower magnetic states in small cells. Those phases were picked from lists of known and predicted crystals by earlier calculations and learned potentials' estimates, so one may have been missed. Unmeasured cells that seem to be only the host with a little of the guest weren't counted.", "In our DFT code's runs too the 4f electrons of Er were held in the core, which can put a potential that is counted from the metal some tenths of an eV off."], "on HSE06": ["Our DFT code then relaxed the perfect cell and two of the defect's structures in HSE06, on the same lattice but without dispersion forces. The perfect cell's atoms moved by up to 0.02 Å, which gained 0.02 eV, and the defect's structures were given the same moves beforehand. The valence-band top and the gap of 1.64 eV are HSE06's by our DFT code for the crystal's own cell, whose atoms were relaxed likewise, but on a k-mesh and with its symmetry kept. That widened the gap by 0.02 eV.", "At each structure's end our DFT code searched for a lower electronic state, with the net spin free. The atoms were held in that search, so it can miss a state that is lower only once they have moved. For the states that count it found none more than 0.03 eV lower.", "With r²SCAN+rVV10, VASP also relaxed the states that are stable or nearly so in a larger supercell, of 144 atoms whose images lie 15.3 Å apart, and corrected them likewise. That changed their energies by +0.02 eV at +1. In that cell they and the perfect crystal were last relaxed with four k-points in place of one, which by itself changed their energies by up to 0.03 eV. HSE06 wasn't run in that cell, and its energies at those charges are given the same changes. Any other charge takes the change of the nearest one that was repeated.", "As the Fermi level rises through the gap, the defect's charge goes from +1 to 0. (+1/0) is shallow: no deeper state of its electron was found, and a hydrogen-like model with a calculated band mass of 0.75 free-electron masses binds it by roughly 0.031 eV. No negative state was found to be stable in the gap.", "Counting from the valence-band top, the study from r²SCAN+rVV10's energies, in HSE06's gap of 1.62 eV on r²SCAN's structure, has (+1/0) shallow, about 0.031 eV from the conduction-band bottom by a hydrogen-like model.", "At a charge of +1, it has 6 S at 2.70 to 3.13 Å and 2 Ge at 3.14 Å, where Ge had 3 S at 2.43 Å, and lies 0.4 Å off the site.", "In HSE06 some of the charge is in a band at a charge of 0, so that state is left out.", "The defect's own relaxation in HSE06 gained 0.02 eV at +1.", "These further numbers aren't settled. A state at a charge of 0 isn't counted, since some of the charge is in a band. If it is counted, then by HSE06's own states, at +1 and 0, (+1/0) lies 0.17 eV below the conduction-band bottom. The energy of so spread an electron depends on the cell. At its one k-point, the perfect crystal's lowest empty level lies 0.12 eV above the conduction-band bottom, and the electron gains up to 0.09 eV by exchange with itself.", "A shallow level's depth isn't the hybrid's own, since the model takes the mass and permittivity that the study in r²SCAN used."], "on DD-RSH-CAM": ["Our DFT code then relaxed the perfect cell and two of the defect's structures in DD-RSH-CAM, on the same lattice but without dispersion forces. The perfect cell's atoms moved by up to 0.01 Å, which gained 0.01 eV, and the defect's structures were given the same moves beforehand. The valence-band top and the gap of 1.57 eV are DD-RSH-CAM's by our DFT code for the crystal's own cell, whose atoms were relaxed likewise, but on a k-mesh and with its symmetry kept. That widened the gap by 0.01 eV. DD-RSH-CAM's share of exact exchange falls from 100% at short range to 9% at long range, which is the inverse of the crystal's electronic permittivity, and is half way between at 0.4 Å.", "At each structure's end our DFT code searched for a lower electronic state, with the net spin free. The atoms were held in that search, so it can miss a state that is lower only once they have moved. For the states that count it found none more than 0.03 eV lower.", "With r²SCAN+rVV10, VASP also relaxed the states that are stable or nearly so in a larger supercell, of 144 atoms whose images lie 15.3 Å apart, and corrected them likewise. That changed their energies by +0.02 eV at +1. In that cell they and the perfect crystal were last relaxed with four k-points in place of one, which by itself changed their energies by up to 0.03 eV. DD-RSH-CAM wasn't run in that cell, and its energies at those charges are given the same changes. Any other charge takes the change of the nearest one that was repeated.", "As the Fermi level rises through the gap, the defect's charge goes from +1 to 0. (+1/0) is shallow: no deeper state of its electron was found, and a hydrogen-like model with a calculated band mass of 0.75 free-electron masses binds it by roughly 0.031 eV. No negative state was found to be stable in the gap.", "Counting from the valence-band top, the study from r²SCAN+rVV10's energies, in HSE06's gap of 1.6 eV, has (+1/0) shallow, about 0.031 eV from the conduction-band bottom by a hydrogen-like model.", "At a charge of +1, it has 6 S at 2.71 to 3.13 Å and 2 Ge at 3.14 Å, where Ge had 3 S at 2.44 Å, and lies 0.4 Å off the site.", "In DD-RSH-CAM some of the charge is in a band at a charge of 0, so that state is left out.", "The defect's own relaxation in DD-RSH-CAM gained 0.02 eV at +1.", "These further numbers aren't settled. A state at a charge of 0 isn't counted, since some of the charge is in a band. If it is counted, then by DD-RSH-CAM's own states, at +1 and 0, (+1/0) lies 0.21 eV below the conduction-band bottom. The energy of so spread an electron depends on the cell. At its one k-point, the perfect crystal's lowest empty level lies 0.13 eV above the conduction-band bottom, and the electron gains up to 0.15 eV by exchange with itself.", "A shallow level's depth isn't the hybrid's own, since the model takes the mass and permittivity that the study in r²SCAN used."]}, "run_times": ["HSE06 single point, with a search for lower states, in our DFT code (64 atoms): 321 s on 8 vCPUs (AMD EPYC).", "HSE06 relaxation, with a search for lower states, in our DFT code, 3 runs (64 atoms): 577 to 2,350 s each on 8 vCPUs (Intel Xeon).", "HSE06 band edges of the host in our DFT code, 2 runs (16 atoms): 69 to 103 s each on 16 vCPUs (Intel Xeon).", "HSE06 relaxation of the host's own cell in our DFT code (16 atoms): 64 s on 8 vCPUs (Intel Xeon).", "DD-RSH-CAM single point, with a search for lower states, in our DFT code (64 atoms): 374 s on 8 vCPUs (AMD EPYC).", "DD-RSH-CAM relaxation, with a search for lower states, in our DFT code, 3 runs (64 atoms): 445 to 1,090 s each on 8 vCPUs (AMD EPYC, Intel Xeon).", "DD-RSH-CAM band edges of the host in our DFT code, 2 runs (16 atoms): 73 to 113 s each on 16 vCPUs (Intel Xeon).", "DD-RSH-CAM relaxation of the host's own cell in our DFT code (16 atoms): 215 s on 8 vCPUs (Intel Xeon).", "HSE06 single point of a reference in our DFT code, 2 runs (2 atoms): 21 to 37 s each on 8 vCPUs (AMD EPYC).", "r²SCAN+rVV10 single point, with a search for lower states, in our DFT code, 2 runs (64 atoms): 52 to 74 s each on 8 vCPUs (AMD EPYC, Intel Xeon).", "r²SCAN+rVV10 single point of a reference in our DFT code, 2 runs (2 atoms): 5 to 6 s each on 8 vCPUs (AMD EPYC, Intel Xeon)."]}